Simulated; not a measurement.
{"material": "Ta₅B₆ on diamond(111)", "family": "contacts to diamond", "design": {"semiconductor": "diamond", "face": "(111)", "contact": "Ta5B6", "termination": null}, "name": "Ta₅B₆ on diamond(111)", "semiconductor": "diamond", "semiconductor_face": "(111)", "contact": "Ta5B6", "contact_structure": "relaxed from COD 1511648", "contact_space_group": "Cmmm", "spin": "none, so any magnetic order is left out", "terminating_element": null, "segregated_element": null, "method": "Periodic cells of alternating semiconductor and contact, each with two interfaces and its own orientation of the contact, which takes the strain. The learned potential PET-MAD chose each cell's endings and arrangement. Our DFT code then relaxed all but the semiconductor's middle in r²SCAN (PAW, 480 eV). A barrier joins r²SCAN's Fermi level to the bulk's HSE06 band edges through the electrostatic potential in that middle, with spin–orbit coupling in the valence edge. It and the interface energy are means of the cell's two interfaces. The interface energy is against the bulk semiconductor and the strained contact, whose strain energy is the learned potential's, at the chemical potentials given, which are in the middle of any range that is left free, and against the pure element for any added atoms. That with no reservoir has each cell at the potentials that favour it least, of those that the two crystals allow. A relaxation has settled once its forces are under 0.12 eV/Å and the next step promises under 0.03 eV, or once they are under 0.35 eV/Å and two steps have gained under 0.03 eV.", "check_against_measurements": {"summary": "This method failed its comparison with measurements on such contacts. Against published hole barriers of 38 contacts on bare or terminated diamond, it was 0.62 eV off (root mean square), and 0.31 eV too high on average. The difference between two contacts or terminations was 0.66 eV off, which ties with the 0.67 eV of predicting none. Compounds and interface energies are unchecked. That comparison came before terminated faces were made to keep their order, and a rerun of most of those cases was no better. The calculated gap is 5.30 eV, against a measured 5.47 (as quoted by Baumann and Nemanich, Journal of Applied Physics 83, 2072, 1998). So these values are this method's, and aren't known to be a real contact's.", "properties": {}}, "notes": ["with one cell, the barrier is that of the arrangement found, and another search could give a different one", "every interface is clean and at 0 K; the search lets the outer 3 to 4 Å of each crystal mix, which for a reactive metal can take up most or all of the contact, as that may be only 11 Å thick", "the search is short and can miss the lowest arrangement, and the barriers have no image lowering or band bending", "the k-mesh is shifted to leave out the zone's centre, so states at a band's very edge aren't sampled; a negative barrier means that the Fermi level lies in the band, and its size is rough", "VASP supplied the band edges' small steps from the k-mesh to the true extrema, and the spin–orbit shift"], "electron_barrier_eV": 4.1, "hole_barrier_eV": 1.19, "hse06_band_gap_eV": 5.3, "interface_energy_J_per_m2": 3.09, "interface_energy_with_no_reservoir_J_per_m2": 3.84, "values_are": "means over the cells", "cells_without_a_result": 0, "barrier_standard_error_eV": 0.14, "barrier_standard_error_is": "from the 0.14 eV by which such a contact's cells usually scatter", "chemical_potentials_against_the_elements_eV": {"C": 0.0, "Ta": -0.93, "B": -0.78}, "cells": [{"contact_face": "(010)", "contact_strains_percent": [0.7, -5.1], "area_angstrom2": 49.4, "formula": "C162B30Ta30", "electron_barrier_eV": 4.1, "hole_barrier_eV": 1.19, "interface_energy_J_per_m2": 3.09, "k_mesh": [6, 2, 1], "largest_force_eV_per_angstrom": 0.29, "relaxation_settled": true, "thickest_mixed_layer_angstrom": 0.0, "contact_atoms": 60, "contact_atoms_over_3.6_angstrom_from_the_semiconductors": 40, "structure_from_the_learned_potential": {"lattice_angstrom": [[0.0, 4.361, 0.0], [-11.33, -2.18, 0.0], [1.594, -0.906, 32.344]], "species": ["Ta", "Ta", "Ta", "Ta", "Ta", "B", "B", "B", "B", "B", "B", "B", "B", "B", "B", "Ta", "Ta", "Ta", "Ta", "Ta", "C", "C", "C", "C", "C", "C", "C", "C", "C", "C", "C", "C", "C", "C", "C", "C", "C", "C", "C", "C", "C", "C", "C", "C", "C", "C", "C", "C", "C", "C", "C", "C", "C", "C", "C", "C", "C", "C", "C", "C", "C", "C", "C", "C", "C", "C", "C", "C", "C", "C", "C", "C", "C", "C", "C", "C", "C", "C", "C", "C", "C", "C", "C", "C", "C", "C", "C", "C", "C", "C", "C", "C", "C", "C", "C", "C", "C", "C", "C", "C", "C", "C", "C", "C", "C", "C", "C", "C", "C", "C", "C", "C", "C", "C", "C", "C", "C", "C", "C", "C", "C", "C", "C", "C", "C", "C", "C", "C", "C", "C", "C", "C", "C", "C", "C", "C", "C", "C", "C", "C", "C", "C", "C", "C", "C", "C", "C", "C", "C", "C", "C", "C", "C", "C", "C", "C", "C", "C", "C", "C", "C", "C", "C", "C", "C", "C", "C", "C", "C", "C", "C", "C", "C", "C", "C", "C", "C", "C", "C", "C", "C", "C", "Ta", "Ta", "Ta", "Ta", "Ta", "B", "B", "B", "B", "B", "B", "B", "B", "B", "B", "Ta", "Ta", "Ta", "Ta", "Ta", "Ta", "Ta", "Ta", "Ta", "Ta", "B", "B", "B", "B", "B", "B", "B", "B", "B", "B", "Ta", "Ta", "Ta", "Ta", "Ta"], "cartesian_positions_angstrom": [[-1.854, 2.809, -13.062], [-10.926, -1.555, -13.055], [-4.129, 0.626, -13.051], [-8.654, 0.633, -13.044], [-6.39, 2.811, -13.044], [-1.865, 0.629, -12.301], [-6.393, 0.634, -12.264], [-10.921, 0.631, -12.267], [-4.116, 2.803, -12.266], [-8.657, -1.549, -12.259], [-3.002, -0.48, -11.344], [-0.717, 1.699, -11.345], [-9.798, 1.741, -11.326], [-5.248, 1.74, -11.325], [-7.524, -0.484, -11.321], [-9.797, -0.44, -10.408], [-2.921, 1.687, -10.4], [-5.253, -0.44, -10.401], [-0.794, 3.868, -10.397], [-7.526, 1.688, -10.366], [-3.799, 0.722, -8.497], [-8.81, 0.711, -8.499], [-2.5, 2.889, -8.49], [-11.298, 0.721, -8.491], [-6.29, 0.711, -8.495], [-1.267, 0.709, -8.49], [-10.078, -1.455, -8.452], [-5.025, 2.91, -8.446], [-7.552, 2.865, -8.442], [-2.517, 1.437, -7.997], [-5.042, 1.456, -7.999], [-10.058, 1.456, -7.994], [-1.249, 3.617, -7.994], [-3.768, 3.629, -7.991], [-11.33, -0.727, -7.992], [-7.553, 1.422, -7.984], [-6.297, -0.743, -7.977], [-8.807, -0.742, -7.98], [-5.034, 1.451, -6.426], [-3.764, -0.726, -6.423], [-10.06, 1.452, -6.421], [-2.517, 1.45, -6.419], [-1.25, 3.627, -6.417], [-0.006, 1.455, -6.426], [-6.292, -0.726, -6.408], [-8.806, -0.722, -6.408], [-7.547, 1.442, -6.404], [0.006, -0.001, -5.919], [-2.513, 0.0, -5.914], [-1.257, 2.176, -5.911], [-3.774, 2.178, -5.915], [-6.286, 2.177, -5.912], [-5.028, -0.002, -5.911], [-8.805, 2.18, -5.913], [-10.071, -0.003, -5.913], [-7.545, -0.004, -5.901], [-3.781, 2.178, -4.368], [-2.511, -0.006, -4.364], [-1.26, 2.179, -4.362], [-0.001, -0.006, -4.37], [-10.063, -0.003, -4.366], [-6.288, 2.168, -4.367], [-5.03, 0.003, -4.366], [-8.81, 2.186, -4.366], [-7.56, -0.008, -4.36], [-5.037, 2.91, -3.852], [-2.521, 2.9, -3.855], [-3.77, 0.726, -3.855], [0.006, 2.9, -3.855], [-1.255, 0.726, -3.855], [-8.811, 0.734, -3.852], [-10.074, -1.458, -3.853], [-6.297, 0.715, -3.852], [-7.544, -1.463, -3.852], [-5.036, 2.907, -2.313], [-2.518, 2.907, -2.313], [-3.777, 0.727, -2.313], [0.0, 2.907, -2.313], [-1.259, 0.727, -2.313], [-8.812, 0.727, -2.313], [-10.071, -1.454, -2.313], [-6.294, 0.727, -2.313], [-7.553, -1.454, -2.313], [-3.777, -0.727, -1.799], [-1.259, 3.634, -1.799], [-2.518, 1.454, -1.799], [-10.071, 1.454, -1.799], [0.0, 1.454, -1.799], [-7.553, 1.454, -1.799], [-8.812, -0.727, -1.799], [-5.036, 1.454, -1.799], [-6.294, -0.727, -1.799], [-3.777, -0.727, -0.257], [-1.259, 3.634, -0.257], [-2.518, 1.454, -0.257], [-10.071, 1.454, -0.257], [0.0, 1.454, -0.257], [-7.553, 1.454, -0.257], [-8.812, -0.727, -0.257], [-5.036, 1.454, -0.257], [-6.294, -0.727, -0.257], [-2.518, 0.0, 0.257], [0.0, 4.361, 0.257], [-1.259, 2.18, 0.257], [-8.812, 2.18, 0.257], [-10.071, 0.0, 0.257], [-6.294, 2.18, 0.257], [-7.553, 0.0, 0.257], [-3.777, 2.18, 0.257], [-5.036, 0.0, 0.257], [-2.518, 0.0, 1.799], [0.0, 4.361, 1.799], [-1.259, 2.18, 1.799], [-8.812, 2.18, 1.799], [-10.071, 0.0, 1.799], [-6.294, 2.18, 1.799], [-7.553, 0.0, 1.799], [-3.777, 2.18, 1.799], [-5.036, 0.0, 1.799], [-1.259, 0.727, 2.313], [-10.071, -1.454, 2.313], [0.0, 2.907, 2.313], [-7.553, -1.454, 2.313], [-8.812, 0.727, 2.313], [-5.036, 2.907, 2.313], [-6.294, 0.727, 2.313], [-2.518, 2.907, 2.313], [-3.777, 0.727, 2.313], [-1.248, 0.727, 3.852], [-10.075, -1.452, 3.855], [0.005, 2.919, 3.854], [-7.549, -1.46, 3.856], [-8.813, 0.715, 3.857], [-5.032, 2.908, 3.855], [-6.298, 0.726, 3.855], [-2.519, 2.908, 3.853], [-3.777, 0.729, 3.852], [-2.51, 1.451, 4.356], [-3.775, 3.638, 4.364], [-6.292, -0.726, 4.37], [-10.061, 1.456, 4.373], [-8.807, -0.737, 4.369], [-1.26, 3.636, 4.364], [-5.039, 1.452, 4.366], [-7.561, 1.448, 4.367], [0.003, 1.464, 4.368], [-2.522, 1.462, 5.898], [-8.811, -0.725, 5.915], [-3.778, -0.72, 5.907], [-10.076, 1.456, 5.922], [-5.033, 1.45, 5.91], [-7.56, 1.451, 5.914], [-1.265, 3.636, 5.909], [-6.293, -0.736, 5.917], [-11.331, -0.73, 5.914], [-2.519, 0.017, 6.404], [-1.263, 2.178, 6.408], [-3.777, 2.184, 6.412], [-8.819, 2.185, 6.416], [-7.546, 0.001, 6.418], [-10.066, -0.003, 6.421], [-11.342, 2.178, 6.428], [-5.035, -0.003, 6.426], [-6.302, 2.168, 6.421], [-1.26, 2.192, 7.981], [-3.771, 2.191, 7.98], [-10.064, 0.004, 7.988], [-2.519, 0.023, 7.988], [-8.819, 2.201, 7.994], [-0.009, 4.356, 8.001], [-5.027, -0.009, 8.0], [-7.551, 0.018, 7.998], [-6.301, 2.182, 7.991], [-2.516, 2.942, 8.444], [-11.32, 0.723, 8.453], [-5.043, 2.898, 8.447], [-8.801, 0.75, 8.486], [-6.267, 0.728, 8.495], [-10.1, -1.448, 8.492], [-7.57, -1.436, 8.488], [-3.779, 0.736, 8.498], [-1.262, 0.737, 8.498], [-2.527, -0.244, 10.374], [-9.256, 1.94, 10.402], [-4.798, 1.882, 10.407], [-0.252, 1.883, 10.414], [-7.125, -0.244, 10.408], [-0.256, 4.062, 11.329], [-2.528, 1.925, 11.324], [-4.805, -0.298, 11.328], [-9.334, -0.256, 11.347], [-7.051, 1.921, 11.347], [-1.396, 2.992, 12.263], [-10.461, -1.368, 12.272], [-5.937, 3.001, 12.271], [-3.659, 0.809, 12.27], [-8.189, 0.815, 12.303], [-1.4, 0.809, 13.048], [-3.665, 2.992, 13.048], [-10.459, 0.816, 13.058], [-5.926, 0.816, 13.055], [-8.201, -1.367, 13.066], [-10.463, -1.367, 14.893], [-8.193, 0.815, 14.898], [-3.664, 0.813, 14.89], [-1.398, 2.993, 14.891], [-5.928, 2.995, 14.897], [-10.461, 0.813, 15.659], [-8.194, -1.366, 15.663], [-3.664, 2.994, 15.66], [-1.398, 0.813, 15.656], [-5.927, 0.815, 15.663], [-0.265, 1.904, 16.686], [-9.328, 1.905, 16.689], [-4.795, 1.904, 16.689], [-2.532, -0.277, 16.685], [-7.061, -0.276, 16.692], [-9.328, -0.276, 17.453], [-7.062, 1.906, 17.456], [-2.532, 1.904, 17.45], [-0.267, 4.084, 17.45], [-4.796, -0.276, 17.457]]}, "structure_relaxed_in_r2scan": {"lattice_angstrom": [[0.0, 4.361, 0.0], [-11.33, -2.18, 0.0], [1.597, -0.924, 32.399]], "species": ["Ta", "Ta", "Ta", "Ta", "Ta", "B", "B", "B", "B", "B", "B", "B", "B", "B", "B", "Ta", "Ta", "Ta", "Ta", "Ta", "C", "C", "C", "C", "C", "C", "C", "C", "C", "C", "C", "C", "C", "C", "C", "C", "C", "C", "C", "C", "C", "C", "C", "C", "C", "C", "C", "C", "C", "C", "C", "C", "C", "C", "C", "C", "C", "C", "C", "C", "C", "C", "C", "C", "C", "C", "C", "C", "C", "C", "C", "C", "C", "C", "C", "C", "C", "C", "C", "C", "C", "C", "C", "C", "C", "C", "C", "C", "C", "C", "C", "C", "C", "C", "C", "C", "C", "C", "C", "C", "C", "C", "C", "C", "C", "C", "C", "C", "C", "C", "C", "C", "C", "C", "C", "C", "C", "C", "C", "C", "C", "C", "C", "C", "C", "C", "C", "C", "C", "C", "C", "C", "C", "C", "C", "C", "C", "C", "C", "C", "C", "C", "C", "C", "C", "C", "C", "C", "C", "C", "C", "C", "C", "C", "C", "C", "C", "C", "C", "C", "C", "C", "C", "C", "C", "C", "C", "C", "C", "C", "C", "C", "C", "C", "C", "C", "C", "C", "C", "C", "C", "C", "Ta", "Ta", "Ta", "Ta", "Ta", "B", "B", "B", "B", "B", "B", "B", "B", "B", "B", "Ta", "Ta", "Ta", "Ta", "Ta", "Ta", "Ta", "Ta", "Ta", "Ta", "B", "B", "B", "B", "B", "B", "B", "B", "B", "B", "Ta", "Ta", "Ta", "Ta", "Ta"], "cartesian_positions_angstrom": [[-1.854, 2.829, -13.071], [-10.92, -1.537, -13.078], [-4.124, 0.642, -13.062], [-8.65, 0.651, -13.055], [-6.387, 2.83, -13.071], [-1.859, 0.649, -12.275], [-6.392, 0.651, -12.259], [-10.92, 0.645, -12.262], [-4.122, 2.818, -12.252], [-8.655, -1.533, -12.25], [-2.991, -0.469, -11.334], [-0.714, 1.713, -11.337], [-9.803, 1.761, -11.329], [-5.256, 1.762, -11.323], [-7.513, -0.48, -11.326], [-9.774, -0.418, -10.415], [-2.936, 1.69, -10.399], [-5.253, -0.416, -10.414], [-0.78, 3.882, -10.412], [-7.532, 1.68, -10.392], [-3.803, 0.721, -8.498], [-8.81, 0.725, -8.504], [-2.498, 2.9, -8.477], [-11.298, 0.723, -8.498], [-6.287, 0.724, -8.503], [-1.272, 0.721, -8.482], [-10.084, -1.452, -8.465], [-5.02, 2.907, -8.461], [-7.544, 2.884, -8.456], [-2.519, 1.447, -7.989], [-5.038, 1.457, -8.002], [-10.06, 1.459, -8.007], [-1.253, 3.627, -7.985], [-3.764, 3.632, -7.992], [-11.336, -0.729, -7.99], [-7.55, 1.438, -7.983], [-6.295, -0.737, -7.983], [-8.799, -0.739, -7.993], [-5.035, 1.455, -6.429], [-3.765, -0.721, -6.425], [-10.063, 1.452, -6.433], [-2.522, 1.453, -6.415], [-1.25, 3.631, -6.415], [-0.004, 1.456, -6.423], [-6.292, -0.723, -6.415], [-8.809, -0.725, -6.418], [-7.549, 1.442, -6.414], [0.008, -0.0, -5.918], [-2.512, -0.0, -5.915], [-1.256, 2.178, -5.914], [-3.777, 2.185, -5.919], [-6.292, 2.18, -5.918], [-5.03, 0.003, -5.918], [-8.808, 2.178, -5.92], [-10.069, 0.001, -5.918], [-7.552, -0.004, -5.908], [-3.774, 2.179, -4.369], [-2.507, 0.001, -4.367], [-1.257, 2.182, -4.366], [0.004, -0.003, -4.37], [-10.065, -0.006, -4.369], [-6.286, 2.182, -4.368], [-5.033, 0.002, -4.37], [-8.806, 2.183, -4.369], [-7.551, -0.004, -4.361], [-5.029, 2.91, -3.857], [-2.516, 2.908, -3.856], [-3.771, 0.724, -3.858], [0.007, 2.905, -3.858], [-1.251, 0.729, -3.856], [-8.809, 0.729, -3.857], [-10.068, -1.459, -3.857], [-6.293, 0.729, -3.856], [-7.546, -1.457, -3.856], [-5.036, 2.907, -2.313], [-2.518, 2.907, -2.313], [-3.777, 0.727, -2.313], [0.0, 2.907, -2.313], [-1.259, 0.727, -2.313], [-8.812, 0.727, -2.313], [-10.071, -1.454, -2.313], [-6.294, 0.727, -2.313], [-7.553, -1.454, -2.313], [-3.777, -0.727, -1.799], [-1.259, 3.634, -1.799], [-2.518, 1.454, -1.799], [-10.071, 1.454, -1.799], [0.0, 1.454, -1.799], [-7.553, 1.454, -1.799], [-8.812, -0.727, -1.799], [-5.036, 1.454, -1.799], [-6.294, -0.727, -1.799], [-3.777, -0.727, -0.257], [-1.259, 3.634, -0.257], [-2.518, 1.454, -0.257], [-10.071, 1.454, -0.257], [0.0, 1.454, -0.257], [-7.553, 1.454, -0.257], [-8.812, -0.727, -0.257], [-5.036, 1.454, -0.257], [-6.294, -0.727, -0.257], [-2.518, 0.0, 0.257], [0.0, 4.361, 0.257], [-1.259, 2.18, 0.257], [-8.812, 2.18, 0.257], [-10.071, 0.0, 0.257], [-6.294, 2.18, 0.257], [-7.553, 0.0, 0.257], [-3.777, 2.18, 0.257], [-5.036, 0.0, 0.257], [-2.518, 0.0, 1.799], [0.0, 4.361, 1.799], [-1.259, 2.18, 1.799], [-8.812, 2.18, 1.799], [-10.071, 0.0, 1.799], [-6.294, 2.18, 1.799], [-7.553, 0.0, 1.799], [-3.777, 2.18, 1.799], [-5.036, 0.0, 1.799], [-1.259, 0.727, 2.313], [-10.071, -1.454, 2.313], [0.0, 2.907, 2.313], [-7.553, -1.454, 2.313], [-8.812, 0.727, 2.313], [-5.036, 2.907, 2.313], [-6.294, 0.727, 2.313], [-2.518, 2.907, 2.313], [-3.777, 0.727, 2.313], [-1.265, 0.719, 3.857], [-10.07, -1.45, 3.858], [-0.002, 2.899, 3.857], [-7.555, -1.452, 3.856], [-8.816, 0.731, 3.855], [-5.038, 2.907, 3.858], [-6.3, 0.732, 3.858], [-2.519, 2.907, 3.854], [-3.781, 0.722, 3.856], [-2.522, 1.454, 4.361], [-3.777, 3.63, 4.368], [-6.296, -0.724, 4.366], [-10.079, 1.455, 4.364], [-8.81, -0.722, 4.365], [-1.259, 3.626, 4.368], [-5.038, 1.454, 4.37], [-7.56, 1.456, 4.369], [-0.006, 1.446, 4.37], [-2.518, 1.449, 5.91], [-8.812, -0.72, 5.913], [-3.78, -0.731, 5.918], [-10.07, 1.454, 5.915], [-5.041, 1.457, 5.919], [-7.556, 1.456, 5.916], [-1.258, 3.63, 5.919], [-6.289, -0.726, 5.918], [-11.329, -0.734, 5.92], [-2.519, 0.001, 6.413], [-1.26, 2.173, 6.418], [-3.775, 2.173, 6.418], [-8.817, 2.189, 6.416], [-7.547, 0.003, 6.415], [-10.067, -0.001, 6.423], [-11.333, 2.175, 6.434], [-5.031, 0.004, 6.429], [-6.307, 2.18, 6.425], [-1.266, 2.191, 7.992], [-3.773, 2.191, 7.986], [-10.063, 0.005, 7.99], [-2.522, 0.012, 7.983], [-8.817, 2.192, 7.985], [-0.01, 4.356, 8.008], [-5.03, -0.004, 8.001], [-7.551, 0.011, 7.988], [-6.304, 2.184, 7.992], [-2.522, 2.928, 8.456], [-11.315, 0.727, 8.465], [-5.049, 2.908, 8.463], [-8.798, 0.737, 8.481], [-6.264, 0.734, 8.497], [-10.102, -1.447, 8.499], [-7.57, -1.444, 8.476], [-3.782, 0.729, 8.503], [-1.261, 0.728, 8.504], [-2.524, -0.226, 10.392], [-9.271, 1.936, 10.411], [-4.799, 1.871, 10.414], [-0.278, 1.87, 10.415], [-7.117, -0.237, 10.399], [-0.25, 4.053, 11.329], [-2.54, 1.933, 11.326], [-4.798, -0.307, 11.323], [-9.338, -0.257, 11.337], [-7.061, 1.923, 11.334], [-1.398, 2.987, 12.249], [-10.463, -1.371, 12.261], [-5.931, 2.997, 12.252], [-3.66, 0.803, 12.26], [-8.194, 0.806, 12.274], [-1.402, 0.803, 13.054], [-3.666, 2.985, 13.07], [-10.463, 0.81, 13.078], [-5.928, 0.812, 13.062], [-8.198, -1.374, 13.071], [-10.462, -1.37, 14.918], [-8.191, 0.813, 14.92], [-3.659, 0.809, 14.916], [-1.395, 2.989, 14.917], [-5.927, 2.991, 14.916], [-10.459, 0.81, 15.687], [-8.193, -1.37, 15.686], [-3.662, 2.99, 15.684], [-1.398, 0.81, 15.689], [-5.927, 0.812, 15.69], [-0.263, 1.9, 16.713], [-9.327, 1.901, 16.711], [-4.794, 1.901, 16.715], [-2.529, -0.281, 16.708], [-7.058, -0.28, 16.709], [-9.324, -0.281, 17.481], [-7.061, 1.902, 17.482], [-2.529, 1.9, 17.483], [-0.265, 4.078, 17.479], [-4.796, -0.279, 17.482]]}}], "notes_on_the_results": {"notes": ["the search could add or remove atoms at the chemical potentials given, as if from a reservoir, and the interface energy includes what that gained; had the two crystals been their only source, with pure elements left over, the same cells would give 3.84 J/m², or less if those elements reacted in turn"]}, "run_times": ["structure search with the learned potential PET-MAD (222 atoms): 1,918 s on 16 vCPUs (AMD EPYC).", "r²SCAN relaxation in our DFT code (222 atoms): 916 s on 16 vCPUs (Intel Xeon).", "r²SCAN single point in our DFT code (222 atoms): 475 s on 16 vCPUs (Intel Xeon)."]}